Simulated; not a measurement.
{"material": "amorphous Ge₃₅Sb₂₀Se₄₅", "family": "selector and phase-change alloys", "design": {"base": "Se", "second": "Sb", "second_percent": 20, "third": "Ge", "third_percent": 35, "fourth": null, "fourth_percent": 0}, "nominal_atomic_percent": {"Ge": 35.0, "Sb": 20.0, "Se": 45.0}, "method": "One cell of this glass, which learned potentials quenched from the melt and DFT then relaxed. One cell's values scatter about the glass's. The melts were cooled under a load, which was chosen to bring six trial glasses near their measured densities. So fast a quench leaves more disorder than a real glass has, and the composition may really crystallise or unmix. VASP then calculated the cells in r²SCAN+rVV10 at one k-point, without spin. A cell counts as relaxed if no force is over 0.15 eV/Å. A learned potential proposes how the ions follow a strain or a field, and directions in which it slides are pinned. That can leave one cell's modulus a fifth too high. The moduli are Voigt's averages, an upper bound. Neighbours are counted within 0.4 Å of the sum of their covalent radii but not across four-membered rings, and their means are over the atoms. The mean bond length averages each kind of bond's median. The formation energy is from the elements' crystals and molecules, whose runs had their own cutoff and k-meshes, with no correction. The electrons' responses are plain r²SCAN's. The spectrum is of independent electrons on a finer mesh, with the empty bands raised by HSE06's shift. Tauc's line is fitted where α is 100,000 to 400,000 per cm. The index is at 1550 nm, from that spectrum alone. The index leaves out the defects' absorption, below the Tauc gap or under 0.25 eV in r²SCAN. A nearly gapless cell's index can be a fifth from the others'.", "check_against_measurements": {"summary": "Against measurements on chalcogenide films and glasses, this method's mean error, and its root-mean-square error in a change, were: density 3% low and 4% (32 cases, and 1 with no value); Young's modulus 14% low and 20% (32 cases); index 7% high and 11% (18 cases); dielectric constant κ 4% high and 24% (8 cases, and 2 with no value); Tauc gap 22% low and 29% (27 cases). Over amorphous materials of all sorts, they were 1% high and 2% for 50 bond lengths, and 1% high and 13% for 53 coordination numbers. Between like materials the Tauc gap did no better than predicting no change. There were too few cases to judge dielectric constant κ. No formation energy or thermal conductivity was compared.", "properties": {"density": {"bar": "met", "least_change_taken_as_resolved": "10%"}, "Young's modulus": {"bar": "missed, with an error in a change of 20%, against a bar of 13% and 44% for predicting no change", "least_change_taken_as_resolved": "22%"}, "refractive index": {"bar": "missed, with an error in a change of 11%, against a bar of 3.5% and 22% for predicting no change", "least_change_taken_as_resolved": "13%"}, "mean bond length": {"bar": "missed, with an error in a change of 2.7% among films, against a bar of 2% and 22% for predicting no change", "least_change_taken_as_resolved": "4%"}, "mean coordination number": {"bar": "missed, with an error in a change of 13% (15% among films), against a bar of 10% and 69% for predicting no change", "least_change_taken_as_resolved": "17%"}}, "failed": {"Tauc gap, between like materials": "an error in a change of 29%, against a bar of 9% and 24% for predicting no change"}}, "atoms_in_the_cell": {"Ge": 35, "Sb": 20, "Se": 45}, "density_g_per_cm3": 5.09, "youngs_modulus_gpa": 35.912, "mean_coordination": 2.94, "mean_bond_length_angstrom": 2.534, "formation_energy_ev_per_atom": -0.097, "bulk_modulus_gpa": 25.81, "shear_modulus_gpa": 14.16, "failures": [], "structure_from_the_learned_potential": {"cubic_cell_side_angstrom": 14.081, "positions_angstrom": {"Ge": [[0.237, 4.554, 5.315], [6.174, 6.28, 5.53], [13.502, 13.355, 11.525], [12.619, 10.78, 0.156], [6.681, 5.9, 10.064], [3.846, 3.888, 13.827], [10.828, 13.81, 6.085], [3.853, 3.956, 8.189], [8.286, 8.458, 2.963], [9.239, 2.5, 1.577], [2.672, 4.329, 6.004], [8.835, 12.001, 1.472], [2.662, 0.706, 6.906], [8.096, 10.481, 5.599], [3.578, 6.461, 11.74], [1.804, 10.764, 7.139], [0.871, 12.827, 2.025], [7.795, 12.693, 13.408], [10.145, 6.101, 9.921], [10.902, 1.535, 12.505], [8.72, 2.892, 5.789], [2.613, 4.749, 10.161], [9.329, 2.745, 8.281], [8.643, 0.24, 2.549], [0.615, 7.489, 0.299], [0.05, 9.508, 1.551], [4.761, 8.055, 1.054], [8.826, 0.558, 5.01], [6.264, 10.931, 12.666], [11.953, 8.187, 12.038], [9.136, 3.196, 11.91], [8.089, 13.195, 8.417], [8.96, 4.687, 2.99], [10.562, 11.404, 5.615], [10.225, 10.267, 0.359]], "Sb": [[2.133, 2.428, 2.637], [4.12, 12.061, 7.048], [10.477, 0.355, 8.685], [2.865, 11.312, 11.54], [5.427, 11.126, 10.094], [13.583, 4.963, 2.75], [4.094, 9.738, 4.036], [5.87, 0.349, 14.015], [13.343, 9.432, 4.062], [11.911, 6.938, 4.179], [1.834, 8.675, 5.489], [13.722, 12.263, 7.193], [1.85, 2.548, 11.434], [12.896, 2.634, 6.53], [9.47, 9.199, 12.09], [10.224, 12.998, 12.435], [5.558, 9.538, 6.508], [10.677, 11.113, 10.236], [3.075, 7.732, 8.207], [0.785, 13.426, 4.718]], "Se": [[9.525, 5.558, 12.172], [13.3, 6.438, 6.369], [13.169, 13.098, 0.332], [10.122, 8.096, 1.512], [3.47, 2.244, 5.011], [6.644, 8.849, 13.729], [13.373, 10.143, 12.05], [7.378, 10.709, 3.018], [1.104, 6.235, 9.15], [12.505, 0.782, 4.607], [1.782, 13.493, 10.704], [5.971, 4.973, 7.8], [6.279, 0.133, 2.507], [4.477, 12.061, 13.833], [12.938, 1.703, 11.279], [2.022, 10.792, 1.466], [3.82, 5.996, 4.77], [4.473, 3.284, 1.913], [9.027, 8.162, 5.186], [6.477, 6.959, 2.595], [3.612, 12.304, 4.468], [1.677, 6.231, 2.022], [11.111, 4.217, 8.845], [1.683, 9.688, 9.272], [0.747, 1.817, 8.008], [4.906, 7.885, 10.342], [4.36, 1.677, 8.434], [6.994, 3.923, 4.459], [6.425, 13.567, 10.102], [2.15, 8.139, 12.635], [11.434, 2.381, 0.587], [7.095, 13.473, 6.197], [7.687, 2.825, 10.039], [12.748, 6.432, 13.521], [12.132, 10.195, 6.988], [11.477, 11.269, 3.42], [10.572, 4.022, 4.809], [8.555, 10.863, 8.623], [7.667, 2.849, 13.802], [12.103, 7.436, 9.791], [5.14, 5.883, 13.485], [2.594, 0.266, 1.326], [8.398, 7.215, 8.844], [4.462, 2.61, 11.92], [1.489, 3.969, 13.62]]}}, "structure_relaxed_by_dft": {"cubic_cell_side_angstrom": 14.066, "positions_angstrom": {"Ge": [[0.346, 4.551, 5.317], [6.233, 6.358, 5.494], [13.633, 13.044, 10.56], [12.584, 10.739, 0.169], [6.662, 5.964, 10.172], [3.602, 3.829, 13.952], [10.981, 13.807, 6.175], [3.931, 3.986, 8.264], [8.262, 8.403, 2.965], [9.466, 2.437, 1.52], [2.744, 4.333, 6.098], [8.864, 11.937, 1.547], [2.912, 0.718, 6.867], [8.116, 10.447, 5.572], [3.556, 6.497, 11.776], [1.628, 10.995, 7.201], [0.885, 12.82, 1.911], [7.752, 12.665, 13.527], [10.174, 6.063, 9.904], [10.942, 1.404, 12.264], [8.74, 2.887, 5.781], [2.624, 4.804, 10.173], [9.188, 2.739, 8.288], [8.784, 0.221, 2.575], [0.623, 7.468, 0.31], [0.004, 9.455, 1.58], [4.7, 7.978, 1.115], [8.965, 0.552, 5.038], [6.179, 10.947, 12.777], [11.952, 8.173, 12.016], [9.155, 3.127, 11.876], [7.95, 13.217, 8.4], [9.122, 4.635, 3.005], [10.521, 11.432, 5.744], [10.192, 10.184, 0.364]], "Sb": [[1.904, 2.046, 3.045], [4.091, 12.114, 6.998], [10.292, 0.366, 8.764], [2.812, 11.332, 11.364], [5.481, 11.019, 10.17], [13.709, 4.913, 2.75], [4.053, 9.668, 4.1], [5.852, 0.39, 14.059], [13.258, 9.59, 4.093], [12.027, 6.959, 4.095], [1.723, 8.809, 5.61], [13.456, 12.501, 7.609], [1.773, 2.554, 11.351], [12.916, 2.589, 6.369], [9.421, 9.085, 12.098], [10.171, 12.89, 12.485], [5.674, 9.547, 6.512], [10.546, 11.097, 10.268], [3.171, 7.819, 7.972], [0.807, 13.532, 4.517]], "Se": [[9.57, 5.509, 12.159], [13.297, 6.39, 6.363], [13.022, 13.041, 0.497], [10.101, 8.024, 1.511], [3.721, 2.257, 5.07], [6.608, 8.877, 13.877], [13.301, 10.17, 11.995], [7.353, 10.661, 3.048], [1.261, 6.218, 8.802], [12.579, 0.86, 4.361], [2.039, 13.465, 10.157], [5.977, 5.115, 7.843], [6.403, 0.332, 2.551], [4.409, 12.142, 13.871], [12.846, 1.474, 10.83], [1.995, 10.745, 1.482], [3.791, 6.102, 4.906], [4.219, 3.266, 2.028], [9.022, 8.141, 5.211], [6.486, 6.851, 2.596], [3.776, 12.249, 4.391], [1.772, 6.218, 1.981], [11.046, 4.151, 8.81], [1.729, 9.718, 9.268], [0.766, 1.55, 7.799], [4.961, 7.911, 10.469], [4.379, 1.696, 8.559], [7.063, 3.944, 4.417], [6.274, 13.507, 10.123], [2.165, 8.216, 12.681], [11.576, 2.313, 0.353], [7.054, 13.593, 6.157], [7.594, 2.83, 10.073], [12.717, 6.428, 13.521], [12.049, 10.242, 7.213], [11.233, 11.286, 3.479], [10.555, 4.238, 5.009], [8.447, 10.871, 8.588], [7.78, 2.836, 13.85], [12.172, 7.353, 9.797], [4.988, 5.796, 13.582], [2.431, 0.389, 1.13], [8.402, 7.238, 8.909], [4.333, 2.614, 12.027], [1.288, 3.991, 13.504]]}}, "run_times": ["melt and quench on a learned NEP in LAMMPS, and an anneal on PET-MAD-S 1.6, 6 runs (100 atoms): 1,233 to 1,343 s each on 4 vCPUs (AMD EPYC).", "r²SCAN+rVV10 relaxation in VASP, 6 runs (100 atoms): 557 to 1,734 s each on 16 vCPUs (AMD EPYC).", "r²SCAN response to a field in VASP, 4 runs (100 atoms): 2,165 to 5,392 s each on 16 vCPUs (AMD EPYC).", "r²SCAN+rVV10 force constants in VASP, 4 runs (100 atoms): 518 to 764 s each on 16 vCPUs (AMD EPYC).", "r²SCAN+rVV10 elastic constants in VASP, 6 runs (100 atoms): 905 to 1,393 s each on 16 vCPUs (AMD EPYC).", "HSE06 levels in VASP, 4 runs (100 atoms): 218 to 259 s each on 16 vCPUs (AMD EPYC).", "r²SCAN optical spectrum in VASP, 4 runs (100 atoms): 430 to 643 s each on 16 vCPUs (AMD EPYC, Intel Xeon)."]}